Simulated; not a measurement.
{"film": "amorphous In–Ga–Zn oxide (In:Ga:Zn = 1:1:2)", "defect": "one H in an oxygen vacancy", "method": "Plane-wave PAW DFT in VASP 6.6.1, with the potentials In_d, Ga_d_GW, Zn, O and H, at 450 eV, in a periodic amorphous cell of about 72 metal atoms, made self-consistent at the one k-point (¼, ¼, ¼). Each run begins with a rough one in PBEsol, which in a charged cell gives a BRMIX warning, as it starts from neutral atoms. Every run is a single point at a structure that r²SCAN relaxed in our DFT code, in a cell that a learned potential had quenched. A defect's structure is a minimum from a search about one site. It needn't be the lowest there, nor its charge the stable one. The cell has one defect for about 100 O, and a uniform background cancels any charge. Its O are matched to the perfect film's by the least movement, which also names any vacant site, and a distance from the defect is from the nearest of that site and its H. r²SCAN and LAK are meta-GGAs, and HSE06 is a screened hybrid. A shift is a core electron's binding energy, as XPS sees it, less its element's mean in the perfect cell. An initial-state shift has no hole, and is that of the depth of r²SCAN's 1s level, for the metals too. A shift with the hole comes from the cost in total energy of taking an electron from one atom's O 1s, In 3d, Ga 2p or Zn 2p shell and out of the cell, while the valence electrons relax, without spin, and the atoms and the other core electrons are held. That cost less the 1s level's depth is set against its mean over eight O, or two atoms of that metal, drawn at random from the perfect cell, and the difference is added to the initial-state shift. A defect's cell is aligned with the perfect one on the levels of the half of the atoms that lie furthest from the defect. The atoms described are any hydroxyl's O, the nearest metal to any H on metal and, where electrons are trapped, the nearby metal or pair of metals whose spheres gain most s electrons in r²SCAN. Beside an H, those must also match the metals that hold the electrons in our DFT code. If that leaves no O or no metal, the most changed one is added, which is that within 4 Å whose 1s level the defect moves most, up or down. In, Ga and Zn count as bonded to O within 2.65, 2.35 and 2.5 Å, and to H within 2.45, 2.2 and 2.25, and H to O within 1.3.", "film's_making": "The film is modelled by 8 cubic, periodic and stoichiometric cells of 162 atoms, with no surface and no hydrogen of their own. A learned potential cooled each from a melt, at 30 K/ps from 1,900 to 700 K, at no pressure. Most compositions were cooled more slowly, but those like this one then tend to crystallise. r²SCAN relaxed the cells to zero pressure, though a cube keeps a shear stress of about 1 GPa, and aged them: it put a vacancy (neutral, and +2) or a proton at each O, or a hydride beside each metal atom, relaxed, undid that and relaxed again, and kept any form that was over 0.04 eV lower with no O–O or metal–metal bond. A wider search can still find lower ones. A sputtered or ALD film isn't made so, and its structure may differ.", "known_errors": "An initial-state shift can have the wrong sign beside a defect: in our first 450 or so defects, r²SCAN's hole added 0.4 to 1.0 eV at a hydroxyl, and took 0.3 to 1.0 eV from a metal with trapped electrons, 0.2 ± 0.1 from a hydride's metal and 0.1 ± 0.2 from an O beside a vacancy. Beside a charged defect that was alone, with no free carriers, the shifts would be roughly 0.2 eV higher for each positive charge and lower for each negative one, which can be 100% of them, and that isn't added. The few drawn atoms leave the zero of the shifts with a hole unsure by about 0.04 eV, or 8% of a shift of 0.5 eV. In five defects' cells, a cutoff of 600 eV or four k-points moved r²SCAN's shifts by at most 0.01 eV, or 2% of their mean size. Between gases, such shifts were within about 5% of those of PySCF with all electrons, though each metal had only two or three gases. No larger cell was tried, and no second code has repeated a film.", "lab_check": "Against hydroxyls' measured O 1s shifts in eight crystalline hydroxides and oxyhydroxides, r²SCAN's were 14% (0.16 eV) off on average, mostly too small, which passes our bar of 25%. LAK's and HSE06's were 12% off. In amorphous InGaZnO₄, ZnGa₂O₄ and ZnAl₂O₄, seven separations of O 1s from a metal's line, less the same in that metal's own oxide, were 92% (0.23 eV) off in r²SCAN, which misses that bar, though the sources themselves scatter by 0.1 to 0.3 eV. The shifts of metal–metal bonds in GaSe and InSe had the right sign and were 33% too small, but are too few for a test. No shift at a vacancy or a hydride was checked.", "series": "XPS shifts: single H atoms in oxygen vacancies in amorphous In–Ga–Zn oxide (In:Ga:Zn = 1:1:2)", "cell": {"name": "cell 5, site 81", "atoms_with_no_defect": "In18 Ga18 Zn36 O90", "side_Å": 12.83, "film's_density_g/cm³": 5.67}, "charge": "−1", "hydrogen_is": "H on metal", "metals_about_the_vacant_site_in_the_perfect_film": "InGaZn2", "atoms_within_4_Å_of_the_defect_or_described_below,_by_their_numbers_in_this_cell,_xyz_in_Å": "the vacant site: 0.41 0.24 0.62; H 161: 0.00 0.00 0.00; Zn 38: -0.29 -1.59 0.10; Zn 65: -1.38 0.89 -0.24; In 10: 2.17 0.94 -0.10; Ga 18: 1.03 1.53 2.31; O 85: -0.62 2.30 1.84; O 84: 1.58 1.00 -2.17; O 72: 0.97 -2.54 -0.99; O 137: -0.88 2.66 -1.06; O 93: -0.70 -2.15 2.05; O 143: -2.08 0.42 -2.16; O 91: 1.02 0.11 3.61; O 159: -2.86 0.72 0.93; O 156: -1.95 -2.42 -0.49; O 153: 1.56 3.16 -0.26; O 150: 2.13 -2.44 1.89; Zn 70: -0.78 -1.00 3.60; Ga 28: 0.69 2.62 -2.15; O 77: 3.52 -0.77 -0.59; Zn 42: 2.70 -2.38 0.04; Zn 56: 2.57 -1.05 3.11; Zn 54: -2.99 -1.19 -1.54; In 6: -0.24 3.96 0.51; Zn 53: 0.83 -2.33 -2.94; In 8: -2.55 1.90 2.66", "about_this_form": ["Its H is bonded as at charge +1, and metals nearby trap the two further electrons. Except in Ga-rich films with no In, such forms nearly always lie over their site's form at +1 in HSE06, even with the Fermi level at the conduction edge."], "atoms": [{"line": "O 1s of atom 153", "is": "the most changed O within 4 Å", "neighbours_(and_how_many_O_each_metal_has)": "Zn at 2.03 Å (4 O), In at 2.11 Å (6 O), Ga at 2.15 Å (5 O), In at 2.31 Å (4 O), Zn at 2.45 Å (5 O)", "from_the_defect_Å": 3.26, "in_the_perfect_film": "Ga at 1.90 Å (5 O), Zn at 1.98 Å (4 O), In at 2.24 Å (6 O), In at 2.27 Å (5 O)", "moved_from_there_Å": 1.24, "initial-state_shift_in_r²SCAN_eV": -0.55, "of_which_the_change_from_the_perfect_film_eV": -0.7, "shift_with_the_hole_eV": {"r²SCAN": -0.89, "LAK": -0.92, "HSE06": -0.92}}, {"line": "Zn 2p of atom 38", "is": "the nearest metal to an H on metal", "neighbours": "O at 1.92, 1.94 and 2.07 Å; H at 1.62 Å; nearest metal Zn at 2.73 Å", "from_the_defect_Å": 1.62, "in_the_perfect_film": "O at 1.93, 1.94, 1.97 and 2.05 Å; nearest metal Zn at 2.83 Å", "moved_from_there_Å": 0.22, "initial-state_shift_in_r²SCAN_eV": 0.71, "of_which_the_change_from_the_perfect_film_eV": 0.62, "shift_with_the_hole_eV": {"r²SCAN": 0.23, "LAK": 0.17, "HSE06": 0.19}}, {"line": "Ga 2p of atom 18", "is": "a metal with a share of the trapped electrons", "neighbours": "O at 1.87, 1.93 and 2.00 Å; nearest metal In at 2.74 Å", "from_the_defect_Å": 2.22, "in_the_perfect_film": "O at 1.85, 1.89, 1.90, 2.04 and 2.14 Å; nearest metal In at 3.05 Å", "moved_from_there_Å": 0.3, "s_electrons_gained_in_r²SCAN": 0.14, "initial-state_shift_in_r²SCAN_eV": 0.46, "of_which_the_change_from_the_perfect_film_eV": 0.04, "shift_with_the_hole_eV": {"r²SCAN": -0.15, "LAK": -0.15, "HSE06": -0.16}}, {"line": "In 3d of atom 10", "is": "a metal with a share of the trapped electrons", "neighbours": "O at 2.15, 2.15, 2.22 and 2.31 Å; H at 2.37 Å; nearest metal Ga at 2.74 Å", "from_the_defect_Å": 2.03, "in_the_perfect_film": "O at 2.07, 2.10, 2.12, 2.14 and 2.27 Å; nearest metal Zn at 3.08 Å", "moved_from_there_Å": 0.36, "s_electrons_gained_in_r²SCAN": 0.09, "initial-state_shift_in_r²SCAN_eV": 0.28, "of_which_the_change_from_the_perfect_film_eV": -0.01, "shift_with_the_hole_eV": {"r²SCAN": -0.26, "LAK": -0.24, "HSE06": -0.29}}], "other_atoms_within_4_Å": {"columns": "the atom (and its neighbours), its distance from the defect in Å, its initial-state shift in r²SCAN, and the change in that from the perfect film, in eV", "rows": ["Zn 65 (3 O and 1 H, was 4 O) 1.66 0.50 0.31", "O 85 (In2Ga, was In2GaZn) 2.61 -0.07 0.09", "O 84 (InGaZn) 2.86 -0.26 -0.41", "O 72 (Zn4) 2.90 -0.32 0.06", "O 137 (In2GaZn) 2.99 0.02 -0.42", "O 93 (GaZn3) 3.00 0.50 0.11", "O 143 (InZn3) 3.02 -0.46 -0.18", "O 91 (InGaZn2) 3.05 0.61 -0.12", "O 159 (InZn2) 3.09 -0.80 -0.05", "O 156 (Zn4) 3.14 0.06 0.01", "O 150 (GaZn2) 3.42 -0.27 -0.03", "Zn 70 (4 O) 3.44 0.16 0.02", "Ga 28 (5 O, was 4 O) 3.46 -0.24 -0.28", "O 77 (In3Zn) 3.48 0.22 -0.11", "Zn 42 (4 O) 3.52 -0.38 -0.06", "Zn 56 (4 O) 3.53 -0.03 0.14", "Zn 54 (4 O) 3.57 -0.14 0.07", "In 6 (6 O) 3.78 -0.47 -0.32", "Zn 53 (4 O) 3.84 -0.07 0.02", "In 8 (5 O) 3.97 -0.08 0.03"]}, "initial-state_shifts_in_r²SCAN_of_the_cell's_89_O": {"mean_change_from_the_perfect_film_of_the_12_within_4_Å_eV": -0.15, "greatest_eV": {"here": 0.75, "at_the_same_sites_in_the_perfect_film": 0.72}, "number_over_+0.8_eV": {"here": 0, "at_the_same_sites_in_the_perfect_film": 0}}, "rough_addition_to_the_shifts_beside_the_defect_if_it_were_alone,_with_no_background_or_free_carriers,_as_a_point_charge_in_the_film's_calculated_static_permittivity_eV": -0.23, "mean_seconds_for_one_hole_on_16_vCPUs,_with_the_last_two_starting_from_r²SCAN's_orbitals": {"the start in PBEsol": 227, "r²SCAN": 379, "LAK": 424, "HSE06": 2392}, "run_times": ["r²SCAN ground state, with core levels and field gradients, in VASP, 2 runs (162 atoms): 559 to 719 s each on 16 vCPUs (AMD EPYC).", "single points with a core hole in r²SCAN, then LAK, then HSE06, in VASP, 4 runs (162 atoms): 2,990 to 4,221 s each on 16 vCPUs (AMD EPYC, Intel Xeon).", "LAK ground state, with core levels and field gradients, in VASP (162 atoms): 845 s on 16 vCPUs (AMD EPYC).", "HSE06 ground state, with core levels and field gradients, in VASP (162 atoms): 3,005 s on 16 vCPUs (AMD EPYC)."]}